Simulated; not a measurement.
{"formula": "ZrZn11Ga", "space_group": "C2/m", "property": "orbital make-up of the electronic states", "method": {"name": "r²SCAN, with Löwdin's projections of the states", "program": "our DFT code", "known_error": "In our tests on 61 crystals, our DFT code and VASP agreed within 0.05 eV on a centre and 1 point on a share nine times in ten, but another choice of orbitals often changes a share by 10 to 60% of itself, and typically moves a centre by 0.1 eV, or by 0.3 for an early metal's d and 0.7 for a metal's p."}, "notes": ["Our DFT code projects the states on free atoms' orbitals, made orthogonal by Löwdin's method, and our own script averages over energy, so counts and shares are approximate.", "A shell's centre is the mean energy of the middle 80% of its filled states, over all its element's atoms, and its marks are the means around their 10% and 90% points. Its count includes its share of the bonds, so a formally empty shell has one too.", "In our tests against measurement (in arXiv:1505.05245 and arXiv:2007.11150), r²SCAN put the d states of Zn and Cd 1.6 to 3.2 eV too high.", "Energies are from the Fermi level, and states are counted down to −17 eV. A shell may have gaps between its marks, so its centre is a mean and needn't be a level. Weight in a distant band can pull a mark far out, and the centre too.", "Densities of states are of both spins, and are converged to about 5%, except beside narrow peaks and in dips. Those at the Fermi level are averaged over about 0.1 eV, so beside a steep edge they take in its tail."], "caution": "Some of these results are doubtful; see the notes after them.", "values": {"filled_shells": {"Zr 4d": {"electrons_per_atom": 3.8, "centre_eV": -2.01, "lower_mark_eV": -6.1, "upper_mark_eV": -0.3}, "Zn 3d": {"electrons_per_atom": 10.0, "centre_eV": -8.1, "lower_mark_eV": -8.9, "upper_mark_eV": -7.5}, "Ga 4s": {"electrons_per_atom": 1.5, "centre_eV": -7.85, "lower_mark_eV": -11.0, "upper_mark_eV": -2.8}, "Ga 4p": {"electrons_per_atom": 3.6, "centre_eV": -4.49, "lower_mark_eV": -8.8, "upper_mark_eV": -1.3}}, "states_at_the_fermi_level_per_eV_per_atom": 0.24, "mean_states_per_eV_per_atom_in_ranges_from_the_fermi_level": {"−1.5 to 0 eV": 0.27, "−0.3 to 0 eV": 0.27, "0 to 0.3 eV": 0.21, "0 to 1.5 eV": 0.3}, "shares_at_the_fermi_level_percent": {"Zr 4d": 38, "Ga 4p": 6, "Zn 3d": 2, "Ga 4s": 1, "the rest": 52}, "states_at_the_fermi_level_per_eV_per_atom_of_its_element": {"Zr 4d": 1.17, "Zn 3d": 0.007, "Ga 4s": 0.04, "Ga 4p": 0.2}}, "structure": {"cell": {"a": 5.195, "b": 12.165, "c": 6.6, "beta": 113.24}, "sites": [["Zr", "2a", 0, 0, 0], ["Zn", "2d", 0, 0.5, 0.5], ["Zn", "4e", 0.25, 0.25, 0], ["Zn", "8j", 0.1013, 0.3932, 0.2113], ["Zn", "8j", 0.1831, 0.1774, 0.3511], ["Ga", "2c", 0, 0, 0.5]], "relaxed_in": "r²SCAN", "starting_structure": "a calculated one from the Alexandria database"}, "ground_state": {"method": "r²SCAN", "program": "our DFT code", "energy_above_hull_meV_per_atom": 38, "magnetic_order": "none"}, "notes_on_the_results": {"notes": ["Within 1.5 eV of the Fermi level the density of states, per eV and atom and averaged over about 0.1 eV, is highest (0.49) at +1.15 eV. Within 1.5 eV of the Fermi level it is lowest (0.15) at +0.50 eV.", "The rest of the states lies in shells that aren't named, such as most elements' outer s, or in no orbital, as between the atoms. At the Fermi level it is so large that the named shells are a poor description. Most metals' empty p shells aren't projected on, so their neighbours' counts and shares take in part of that weight."]}, "run_times": {"this_property": ["Our DFT code, r²SCAN single point with density of states (13 atoms, 384 k-points, 2,475-point k-mesh for the density of states): 54 s on 16 vCPUs (AMD EPYC)."]}}